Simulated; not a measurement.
{"formula": "Mg2TiO4", "space_group": "P4_122", "property": "point defect", "of": {"defect": "interstitial O"}, "method": {"name": "r²SCAN supercell at one k-point, searched from several starting structures in PBEsol, relaxed in VASP, given its energies by single points in our DFT code, corrected for its size, and set against HSE06's band edges", "program": "VASP 6.6.1 for the supercells' structures, with our DFT code for their energies, our DFT code for the band edges and the permittivity, and pydefect 0.10.1 for the correction", "known_error": "This sort of defect wasn't checked systematically, but donors' levels deeper than 0.1 eV were 0.4 eV from measured ones on average, and anion vacancies' 0.6 eV; formation energies were 0.5 eV off for Schottky and Frenkel pairs, nearly all in halides, and a like calculation of neutral oxygen vacancies was 0.8 eV off. All those tests but the oxygen vacancies' had VASP's energies for the supercells, and not our DFT code's. The cells weren't relaxed again in our DFT code, which would usually change the energies only slightly. A capture's relaxation and emission peak are more sensitive to that."}, "notes": ["Charges from +2 to −2 were calculated, in a supercell of 112 atoms whose images lie 11.9 Å apart. There, at one mean-value k-point, away from Γ, VASP relaxed 17 defect structures with PBEsol, and then, with r²SCAN, the best at each charge that the defect held. A relaxation stops, often at its first step in the second functional, once it is predicted to gain under 4 meV more in the first or 8 meV in the second, and that gain is counted. One that runs out of steps may have up to 50 meV left. The size correction (after Kumagai and Oba) uses a static permittivity of 13.0 to 18.7 by axis.", "Each charge's spin was chosen in PBEsol, at a k-point that splits degenerate levels, so a higher one may be the true one. Only its likeliest places were calculated, so a lower one may have been missed. Only the nearest neighbours are listed, so longer bonds may be left out. In such a compound of Ti, HSE06's gap may be too wide as well as too narrow, and the levels' depths err with it. The edges' error also passes into the formation energies of charged states, and of those with a shallow or localised carrier.", "The remaining notes are on the crystal's structure and ground state.", "In a wide-gap oxide of Ti, V, Nb, Ta, Mo or W, the gap in r²SCAN is typically 0 to 15% below the measured edge of absorption, by our tests."], "caution": "Some of these results are doubtful; see the notes after them.", "values": {"host_band_gap_eV": 5.23, "stable_charges": [1, 0, -2], "further_charges_may_be_stable": true, "transition_levels": [{"charges": "+1/0", "above_valence_band_eV": 1.45, "below_conduction_band_eV": 3.79}, {"charges": "0/-2", "above_valence_band_eV": 3.57, "below_conduction_band_eV": 1.66}], "formation_energy_with_fermi_level_at_valence_band_top_eV": {"+1": 1.28, "0": 2.72, "-1": 6.4, "-2": 9.87}, "formation_energy_with_fermi_level_in_mid_gap_eV": 2.72, "growth_for_these_energies": {"favours_the_defect": "most", "chemical_potentials_from_elements_at_0_K_eV": {"O": -1.1}, "in_equilibrium_with": ["the phases into which the crystal would decompose, in its place", "O₂ gas at 1000 K and 1 bar"]}, "opposite_growth": {"chemical_potentials_from_elements_at_0_K_eV": {"O": -4.65}, "in_equilibrium_with": ["the phases into which the crystal would decompose, in its place", "solid MgO from the Materials Project", "solid TiO from the Materials Project"], "adds_to_formation_energy_eV": 3.55}, "unpaired_electrons": {"+1": 1, "0": 0, "-2": 0}, "capture_of_a_carrier": {"charge_before": -2, "captures": "hole", "zero_phonon_line_eV": 3.47, "relaxation_energy_eV": 1.35, "mean_phonon_energy_meV": 65, "huang_rhys_factor": 21.0, "classical_barrier_to_nonradiative_capture_eV": 0.82, "emission_peak_if_radiative_eV": 2.11, "emission_width_at_300_K_eV": 0.76}}, "structure": {"cell": {"a": 5.978, "c": 8.396}, "sites": [["Mg", "4a", 0, 0.2485, 0], ["Mg", "4c", 0.2521, 0.2521, 0.375], ["Ti", "4b", 0.5, 0.2365, 0], ["O", "8d", 0.0266, 0.2627, 0.7523], ["O", "8d", 0.2607, 0.4831, 0.9834]], "relaxed_in": "r²SCAN", "starting_structure": "a calculated one from the Materials Cloud three-dimensional crystals database, as copied in the data set Massive Atomic Diversity"}, "ground_state": {"method": "r²SCAN", "program": "our DFT code", "energy_above_hull_meV_per_atom": 5, "magnetic_order": "none"}, "notes_on_the_results": {"notes": ["Aligned by the mean electrostatic potential, HSE06's valence-band top lies 0.74 eV below r²SCAN's, and its conduction-band bottom 0.54 eV above r²SCAN's, whose gap is 3.95 eV with the supercell's settings. Unless it is said below, a deep level stays put while those edges move, so its depth changes by that edge's shift.", "The formation energies and levels are from single points in our DFT code with r²SCAN, at the same k-point, on the structures that VASP relaxed: the perfect cell's and the defect's at charges of +2, +1, 0, −1 and −2. The elements' energies are our DFT code's too, as the chemical potentials are. The structures, the spins, the orbitals that decide which states count and the relaxation that follows a capture are VASP's. So are r²SCAN's own gap and band edges above, and the energy by which the perfect crystal traps a carrier, which therefore compares only roughly with the energies here.", "The level (0/−2) takes more than one electron at once (negative U), and there the charge −1 lies 0.10 eV higher.", "At a charge of −2, it has 4 Mg at 1.92 to 1.97 Å and 1 O at 2.34 Å, and one O atom has moved 1.1 Å away from it. At a charge of 0, it has 1 O at 1.49 Å, and one O atom has moved 0.8 Å away from it. At a charge of +1, with one unpaired electron and 78% of the atoms' spin on two O, it has 1 O at 1.35 Å. At a charge of +2, it has 1 O at 1.34 Å.", "These energies put the crystal 5 meV per atom above its competing phases of other formulas, which is within the functional's error, so it is taken as level with them, which narrows the chemical potentials' range or fixes them. From its element at 0 K, whatever else that would form, it costs 1.10 eV less.", "At a charge of −2 the defect can capture a hole from the valence-band top, which frees 3.47 eV. The atoms then move, by 2.2 amu^½ Å in mass-weighted distance, and give 1.35 eV to phonons, so the emission peaks at 2.11 eV. Of that relaxation, 0.32 eV is the correction for the cell's size, mostly for the ions' polarisation beyond it. The motion and its forces are only those within the cell. By the forces that set off that motion, the phonons' mean energy is 65 meV, and so the Huang–Rhys factor is 21. That makes the band 0.70 eV wide at half its height in the cold, and 0.76 eV at 300 K. The two states' parabolas cross 0.82 eV up, which is the classical barrier to capture without light. Any error in HSE06's gap passes into these energies. This capture is at the level (−1/−2), 3.47 eV above the valence-band top and 1.76 eV below the conduction-band bottom. That isn't among the levels above, since the state at a charge of −1 misses being stable by 0.10 eV where it comes nearest. In that state, with one unpaired electron and 81% of the atoms' spin on two O, it has 4 Mg at 1.95 to 2.22 Å and 2 O at 2.07 to 2.24 Å, and one O atom has moved 1.0 Å away from it. Stiff modes rule the phonons' mean energy, so the Huang–Rhys factor is a lower bound. The hole is taken from its band's edge, though by this method it first traps itself in this crystal, by 0.76 eV, which would lower the zero-phonon line by as much. In our tests in GaN, this method's emission peaks were 0.15 to 0.9 eV too low.", "At a charge of +2, but for the move of the valence-band top to HSE06's, holes are bound hardly more deeply than in the perfect crystal, if at all, and may lie on the host. So that charge isn't counted. Whether a charge more positive than +1 is stable isn't known, since that turns on an energy that this method can't give.", "These numbers aren't settled, and are only for information. With the Fermi level at the valence-band top, the formation energy came out at 0.89 eV at a charge of +2. Counted from the valence-band top, the runs put the level (+2/+1) at 0.39 eV.", "O₂ is taken as no richer than at 1000 K and 1 bar, and all else is at 0 K. With the Fermi level less than 0.30 eV below the conduction-band bottom its energy is below zero, so it would form until it had pushed the Fermi level back."]}, "run_times": {"this_property": ["Our DFT code, r²SCAN single point, 7 runs: from 13 s (28 atoms, 36 k-points) to 3.0 min (113 atoms, 1 k-point, spin-polarised, charged cell) on 4 vCPUs, summing to 11 min.", "Our DFT code, HSE06 single point (28 atoms, 32 k-points): 52 s on 16 vCPUs (AMD EPYC).", "Our DFT code, r²SCAN single point with band energies (28 atoms, 64 k-points, bands at 4 k-points): 22 s on 4 vCPUs (AMD EPYC).", "Our DFT code, r²SCAN DFPT Γ-point phonons, permittivity and Born charges with their ground state (28 atoms, 36 k-points, further k-points of its own for the field's response): 76 s on 16 vCPUs (AMD EPYC).", "pydefect, finite-size charge corrections, 18 runs: 2 to 3 s each on 4 vCPUs, summing to 40 s.", "Its runs, timed or not, include those on the perfect crystal, and any on an element, but not those behind its hull of competing phases."]}}